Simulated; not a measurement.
{"formula": "Hf2FeCoIr2In2", "space_group": "P-4m2", "property": "relaxed structure and formation energy", "method": {"name": "r²SCAN", "program": "dft", "known_error": "On magnetic metals in our tests, it missed measured formation enthalpies by 0.08 eV per atom and volumes by 2% on average. Its competing phases and elements may have used any of our builds. Put on one zero, their energies agreed within 0.13 meV per atom in nine of ten, but about one magnetic run in fifty ended in another state."}, "notes": ["A learned potential took the relaxation's first steps, and DFT finished it. No distortion of lower symmetry was looked for, except any that an order of spins or orbitals brings, so the crystal may be unstable against one.", "The hull is built from a list of measured and predicted phases of these elements, in the same method. Most of those were relaxed by a learned potential and then loosely by DFT, which in a few left the potential's cell as it was.", "In our tests the cohesive energies of 22 transition metals missed by 0.4 eV per atom on average, and a compound carries its elements' errors in proportion.", "The states at the Fermi level are averaged over about 0.1 eV.", "A label such as Ir1 counts that element's sites, in the structure's order.", "Our list of phases has no other structure of this formula, so none was compared.", "r²SCAN puts the magnetic metals Cr, Fe and Co too low in energy beside many of their compounds, so one that has been made can seem unstable, most of all where that element is among its competing phases. In our tests, the formation energies of CoSb, Co₂P, Zr₂Co, HfCo₂, FeGe, FeSi and Cr₃Si lay about 0.1 to 0.2 eV per atom above measured ones, but those of Pt's alloys with Cr or Fe (CrPt₃, FePt, FePt₃ and Fe₃Pt) lay about as far below.", "r²SCAN can give a metal moments that are too large, or that the real one lacks, and can choose the wrong order."], "caution": "Some of these results are doubtful; see the notes after them.", "structure": {"cell": {"a": 4.545, "c": 6.371}, "sites": [["Hf", "2g", 0, 0.5, 0.2514], ["Fe", "1a", 0, 0, 0], ["Co", "1c", 0.5, 0.5, 0.5], ["Ir", "1b", 0.5, 0.5, 0], ["Ir", "1d", 0, 0, 0.5], ["In", "2g", 0, 0.5, 0.749]], "relaxed_in": "r²SCAN", "before_relaxation": {"source": "a calculated one from the Open Quantum Materials Database", "space_group": "P-4m2", "cell": {"a": 4.516, "c": 6.386}, "sites": [["Hf", "2g", 0, 0.5, 0.2497], ["Fe", "1a", 0, 0, 0], ["Co", "1c", 0.5, 0.5, 0.5], ["Ir", "1b", 0.5, 0.5, 0], ["Ir", "1d", 0, 0, 0.5], ["In", "2g", 0, 0.5, 0.7495]]}}, "values": {"formation_energy_eV_per_atom": -0.501, "energy_above_hull_meV_per_atom": 101, "cohesive_energy_eV_per_atom": 5.65, "band_gap_eV": 0.0, "states_at_fermi_level_per_eV_per_atom": 0.3, "unenhanced_sommerfeld_coefficient_mJ_per_K2_per_mol_of_atoms": 0.71, "density_g_per_cm3": 13.7, "volume_Å3_per_atom": 16.45, "magnetic_order": "ferrimagnetic", "kind_of_order_is_decided_in_this_method": true, "net_moment_μB_per_formula_unit": 0.8, "formation_energy_with_spin_orbit_eV_per_atom": -0.5, "band_gap_with_spin_orbit_eV": 0.0, "states_at_fermi_level_with_spin_orbit_per_eV_per_atom": 0.31, "dimensions_of_bonding": 3, "is_polar": null, "nearest_neighbours_Å": {"Co–In": 2.77, "Hf–Co": 2.77, "Hf–Ir": 2.77, "Ir–In": 2.77, "Fe–In": 2.78}, "neighbours": {"Hf": "2 Co at 2.77 Å, 4 Ir (2 at 2.77 and 2 at 2.78 Å), 2 Fe at 2.78 Å and 6 In (1 at 3.17, 1 at 3.20 and 4 at 3.21 Å)", "Fe": "4 In at 2.78 Å, 4 Hf at 2.78 Å and 6 Ir (2 at 3.19 and 4 at 3.21 Å)", "Co": "4 Hf at 2.77 Å, 4 In at 2.77 Å and 6 Ir (2 at 3.19 and 4 at 3.21 Å)", "Ir1": "4 In at 2.78 Å, 4 Hf at 2.78 Å, 2 Co at 3.19 Å and 4 Fe at 3.21 Å", "Ir2": "4 Hf at 2.77 Å, 4 In at 2.77 Å, 2 Fe at 3.19 Å and 4 Co at 3.21 Å", "In": "2 Co at 2.77 Å, 4 Ir (2 at 2.77 and 2 at 2.78 Å), 2 Fe at 2.78 Å and 6 Hf (1 at 3.17, 1 at 3.20 and 4 at 3.21 Å)"}, "lowest_mixture_of_other_formulas": [{"formula": "Hf3Ir2In3", "space_group": "P-62m", "share_of_atoms": 0.4, "formation_energy_eV_per_atom": -0.692, "structure_is_from": "OQMD"}, {"formula": "Hf2Ir3In2", "space_group": "R-3m", "share_of_atoms": 0.35, "formation_energy_eV_per_atom": -0.773, "structure_is_by_analogy": true}, {"formula": "FeCo", "space_group": "Pm-3m", "share_of_atoms": 0.25, "formation_energy_eV_per_atom": -0.219, "structure_is_from": "the Materials Project"}], "energy_above_that_mixture_meV_per_atom": 101}, "notes_on_the_results": {"notes": ["The values with spin–orbit coupling rest on a further run, with no atom moved and the spins started along c. All the others leave it out. The coupling's change in the states at the Fermi level is only rough, above all near a band's edge, since its tetrahedra aren't corrected for the bands' curvature.", "The formation energy is relative to hcp Hf, ferromagnetic bcc Fe, ferromagnetic fcc Co (lower in r²SCAN than its usual form), fcc Ir and tetragonal In.", "In its magnetic order, a distortion strains the crystal by up to 0.3% and shifts atoms by up to 0.01 Å, which is averaged out in the structure that is given.", "The search for the ground state has two passes, and its times and messages cover both. That descent is used where it ends clearly lower. The competing phases had no such descent, so a magnetic one may have a lower state too, which would raise the crystal against it.", "The filling of the orbitals can lower the symmetry, and so split sites and k-points that would be equivalent. The space group, polarity and names of k-points here are those of the structure with any slight distortion averaged out. To within 0.01 Å, the relaxed atoms themselves have the space group Pmm2."]}, "run_times": {"relaxation_and_ground_state": ["The learned potential PET-OMat, first guess at the structure, which DFT may not use (8 atoms): 8 s on 4 vCPUs (Intel Xeon).", "r²SCAN single point, 2 runs (8 atoms): 20 s (360 k-points, light settings) and 26 s (64 k-points, spin-polarised) on 4 vCPUs (Intel Xeon).", "r²SCAN single point, 8 runs (spin-polarised, light settings): from 22 s (16 atoms, 180 k-points) to 85 s (16 atoms, 216 k-points) on 16 vCPUs, summing to 6.3 min.", "r²SCAN relaxation, 6 runs (spin-polarised): from 2.0 min (8 atoms, 256 k-points, 5 steps) to 11 min (16 atoms, 128 k-points, 6 steps) on 16 vCPUs, summing to 41 min.", "r²SCAN relaxation (16 atoms, 128 k-points, spin-polarised, 9 steps): 28 min on 4 vCPUs (Intel Xeon).", "r²SCAN single point, 12 runs (spin-polarised): from 79 s (8 atoms, 294 k-points, light settings) to 49 min (32 atoms, 90 k-points, light settings) on 4 vCPUs (Intel Xeon), summing to 89 min.", "r²SCAN single point, 6 runs (16 atoms, spin-polarised): from 48 s (144 k-points, light settings) to 2.3 min (180 k-points, light settings) on 16 vCPUs, summing to 8.9 min.", "r²SCAN relaxation, 3 runs (16 atoms, spin-polarised): from 44 s (140 k-points, 6 steps) to 52 s (320 k-points, 4 steps) on 16 vCPUs (AMD EPYC), summing to 2.5 min.", "r²SCAN relaxation, 6 runs (spin-polarised): from 2.3 min (8 atoms, 280 k-points, 6 steps) to 6.3 min (8 atoms, 640 k-points, 6 steps) on 4 vCPUs (Intel Xeon), summing to 23 min.", "r²SCAN relaxation, 2 runs (16 atoms, spin-polarised): 2.4 min (320 k-points, 3 steps) and 4.9 min (128 k-points, 7 steps) on 16 vCPUs (Intel Xeon).", "r²SCAN single point, 15 runs (light settings): from 45 s (8 atoms, 350 k-points) to 13 min (32 atoms, 90 k-points, spin-polarised) on 4 vCPUs (Intel Xeon), summing to 46 min.", "r²SCAN search for the lowest filling of the orbitals (16 atoms, 180 k-points, spin-polarised, light settings): 12 min on 4 vCPUs (Intel Xeon).", "r²SCAN search for the lowest filling of the orbitals (32 atoms, 90 k-points, spin-polarised, light settings): 7.5 min on 16 vCPUs (Intel Xeon).", "r²SCAN single point with band energies (8 atoms, 640 k-points, bands at 300 k-points, spin-polarised): 3.8 min on 4 vCPUs (Intel Xeon).", "r²SCAN single point with density of states (8 atoms, 245 k-points, 1,960-point k-mesh for the density of states, spin-polarised): 1.8 min on 4 vCPUs (Intel Xeon).", "r²SCAN+SOC single point with density of states (8 atoms, 245 k-points, 1,960-point k-mesh for the density of states): 6.6 min on 4 vCPUs (Intel Xeon).", "Together these used 34 vCPU-hours."]}}